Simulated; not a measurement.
{"formula": "LiZnN", "space_group": "F-43m", "property": "Pockels effect", "method": {"name": "r²SCAN perturbation theory for χ⁽²⁾, the Raman tensors, the Born charges and the vibrations at Γ, in a clamped cell at 0 K and at low optical frequency", "program": "The DFT code, with our own scripts for combining those by Veithen, Gonze and Ghosez's formula", "known_error": "In our tests on three crystals whose gaps in r²SCAN are under 1.5 eV, CdSe's r was 0.9 times the measured one, GaAs's 1.4 times, and CuCl's had the wrong sign."}, "notes": ["r is in Voigt's notation, with x, y and z along a, b and c. Symmetry gives the entries that aren't listed, and all change sign in the inverted crystal.", "Each largest value is over all polarisations of the light and directions of the field. The field's sense, which isn't given, is the one that makes r positive, and its parts' signs follow that.", "A field E changes the refractive index n by −n³rE/2.", "A direction in square brackets is a lattice vector's."], "caution": "The crystal's structure or ground state is in some doubt; see the notes after the results.", "structure": {"cell": {"a": 4.863}, "sites": [["Li", "4a", 0, 0, 0], ["Zn", "4b", 0.5, 0.5, 0.5], ["N", "4c", 0.25, 0.25, 0.25]], "relaxed_in": "r²SCAN", "starting_structure": "a measured one from the Crystallography Open Database"}, "values": {"largest_r_pm_per_V": 5.79, "largest_n3r_pm_per_V": 94.6, "largest_n3r_over_the_permittivity_along_the_field_pm_per_V": 6.49, "of_the_largest_r": {"light_polarised": "along [111]", "field": "along [111]", "electrons_part_pm_per_V": 2.73, "ions_part_pm_per_V": 3.06, "clamped_permittivity_along_the_field": 14.6, "vibrations_that_give_most": [{"frequency_cm-1": 482, "part_pm_per_V": 1.82, "kinetic_energy": "84% on Li and 15% on N"}, {"frequency_cm-1": 344, "part_pm_per_V": 1.23, "kinetic_energy": "69% on N and 23% on Zn"}]}, "r_pm_per_V": {"r41": 5.01}, "electrons_parts_pm_per_V": {"r41": 2.37}, "ions_parts_pm_per_V": {"r41": 2.65}, "refractive_index": 2.537}, "ground_state": {"method": "r²SCAN", "program": "dft", "energy_above_hull_meV_per_atom": 0, "magnetic_order": "none"}, "notes_on_the_results": {"notes": ["The electrons' response keeps r²SCAN's own gap, which is about 1.1 eV on its k-mesh, though a mesh can miss the band edges. The cell is clamped, as above its acoustic resonances, so the part that a piezoelectric strain adds is left out.", "The product n³r is largest for about the same light and field as r.", "The ratio of n³r to the clamped permittivity along the field is largest for about the same light and field as r.", "The remaining notes are on the crystal's structure and ground state.", "Learned potentials relaxed some other structures of this formula and put them higher, and DFT didn't calculate them, so one may still be lower.", "At its size, the gap in r²SCAN is typically 20 to 40% too narrow, by our tests, and can be under half the real one."]}, "run_times": {"this_property": ["r²SCAN DFPT Raman tensors and χ⁽²⁾ with their ground state (3 atoms, 7×7×7 k-mesh, 20×20×20 k-mesh for the density and further k-points of its own for the field's response): 55 s on 16 vCPUs (AMD EPYC).", "r²SCAN DFPT Γ-point phonons, permittivity and Born charges with their ground state (3 atoms, 9×9×9 k-mesh, 12×12×12 k-mesh for the density and further k-points of its own for the field's response): 19 s on 4 vCPUs (AMD EPYC).", "Together these used 16 vCPU-minutes."]}}